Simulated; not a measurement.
{"formula": "Na2HgPb", "space_group": "F-43m", "property": "plasma frequency and Fermi velocity", "method": {"name": "r²SCAN", "program": "The DFT code and BoltzTraP2 26.3.1", "known_error": "In our tests on 28 metals, its plasma frequencies missed the measured ones by 13% in the median and were mostly too high, most of all in the magnets Fe and FeSn, at 1.7 and 2.6 times the measured."}, "notes": ["BoltzTraP2 interpolated the bands from 84 irreducible k-points. The sums over the Fermi surface are at 300 K, without spin–orbit coupling. The plasma frequency is Drude's, unscreened. All electrons are taken to have one mean free path λ, which isn't calculated. Correlations that make electrons heavier are left out."], "structure": {"cell": {"a": 7.365}, "sites": [["Na", "4a", 0, 0, 0], ["Na", "4c", 0.25, 0.25, 0.25], ["Hg", "4b", 0.5, 0.5, 0.5], ["Pb", "4d", 0.75, 0.75, 0.75]], "relaxed_in": "r²SCAN", "starting_structure": "a calculated one from the Materials Cloud three-dimensional crystals database, as copied in the data set Massive Atomic Diversity"}, "values": {"plasma_frequency_eV": 3.48, "rms_fermi_velocity_1e5_m_per_s": 9.28, "resistivity_times_mean_free_path_1e-16_ohm_m2": 38.8}, "ground_state": {"method": "r²SCAN", "program": "dft", "energy_above_hull_meV_per_atom": 18, "magnetic_order": "none"}, "notes_on_the_results": {"notes": ["On their own k-mesh, these sums have 0.13 states per eV and atom at the Fermi level.", "The remaining notes are on the crystal's structure and ground state.", "Spin–orbit coupling takes the ground state's density of states at the Fermi level from 0.14 to 0.11 per eV per atom."]}, "run_times": {"this_property": ["r²SCAN single point with band energies, 3 runs (4 atoms, 432 k-points): from 10 s (bands at 35 k-points) to 22 s (bands at 320 k-points) on 4 vCPUs (AMD EPYC), summing to 42 s.", "BoltzTraP2, band interpolation and Boltzmann transport, 2 runs (4 atoms, 4 bands): 8 s (35 irreducible k-points) and 9 s (84 irreducible k-points) on 4 vCPUs (Intel Xeon).", "Together these used 3.9 vCPU-minutes."]}}